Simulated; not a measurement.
{"formula": "Pd12Au3Al", "space_group": "P4/mmm", "property": "orbital make-up of the electronic states", "method": {"name": "r²SCAN, with Löwdin's projections of the states", "program": "our DFT code", "known_error": "In our tests on 61 crystals, our DFT code and VASP agreed within 0.05 eV on a centre and 1 point on a share nine times in ten, but another choice of orbitals often changes a share by 10 to 60% of itself, and typically moves a centre by 0.1 eV, or by 0.3 for an early metal's d and 0.7 for a metal's p."}, "notes": ["Our DFT code projects the states on free atoms' orbitals, made orthogonal by Löwdin's method, and our own script averages over energy, so counts and shares are approximate.", "A shell's centre is the mean energy of the middle 80% of its filled states, over all its element's atoms, and its marks are the means around their 10% and 90% points. Its count includes its share of the bonds, so a formally empty shell has one too.", "Energies are from the Fermi level, and states are counted down to −12 eV, or −17 for Al 3p. A shell may have gaps between its marks, so its centre is a mean and needn't be a level. Weight in a distant band can pull a mark far out, and the centre too.", "Densities of states are of both spins, and are converged to about 5%, except beside narrow peaks and in dips. Those at the Fermi level are averaged over about 0.1 eV, so beside a steep edge they take in its tail.", "The rest of the states lies in shells that aren't named, such as most elements' outer s, or in no orbital, as between the atoms. Most metals' empty p shells aren't projected on, so their neighbours' counts and shares take in part of that weight.", "These states are calculated without spin–orbit coupling, which would split Au 5d."], "caution": "The crystal's structure or ground state is in some doubt; see the notes after the results.", "values": {"filled_shells": {"Pd 4d": {"electrons_per_atom": 9.3, "centre_eV": -2.43, "lower_mark_eV": -4.8, "upper_mark_eV": -0.5}, "Au 5d": {"electrons_per_atom": 9.7, "centre_eV": -4.03, "lower_mark_eV": -5.4, "upper_mark_eV": -1.2}, "Al 3p": {"electrons_per_atom": 1.9, "centre_eV": -3.93, "lower_mark_eV": -5.8, "upper_mark_eV": -1.4}}, "states_at_the_fermi_level_per_eV_per_atom": 1.01, "mean_states_per_eV_per_atom_in_ranges_from_the_fermi_level": {"−1.5 to 0 eV": 1.71, "−0.3 to 0 eV": 1.25, "0 to 0.3 eV": 0.72, "0 to 1.5 eV": 0.36}, "shares_at_the_fermi_level_percent": {"Pd 4d": 86, "Au 5d": 3, "Al 3p": 1, "the rest": 9}, "states_at_the_fermi_level_per_eV_per_atom_of_its_element": {"Pd 4d": 1.17, "Au 5d": 0.17, "Al 3p": 0.19}}, "structure": {"cell": {"a": 3.961, "c": 15.576}, "sites": [["Pd", "1a", 0, 0, 0], ["Pd", "1b", 0, 0, 0.5], ["Pd", "2g", 0, 0, 0.2546], ["Pd", "4i", 0, 0.5, 0.1272], ["Pd", "4i", 0, 0.5, 0.3831], ["Au", "1c", 0.5, 0.5, 0], ["Au", "2h", 0.5, 0.5, 0.2546], ["Al", "1d", 0.5, 0.5, 0.5]], "relaxed_in": "r²SCAN", "starting_structure": "a calculated one from the Alexandria database"}, "ground_state": {"method": "r²SCAN", "program": "our DFT code", "energy_above_hull_meV_per_atom": 10, "magnetic_order": "ferromagnetic", "kind_of_order_is_decided_in_this_method": false}, "notes_on_the_results": {"notes": ["Within 1.5 eV of the Fermi level the density of states, per eV and atom and averaged over about 0.1 eV, is highest (2.09) at −1.40 eV. Within 1.5 eV of the Fermi level it is lowest (0.20) at +0.55 eV.", "The remaining notes are on the crystal's structure and ground state.", "DFT often gives a metal weak moments that the real one lacks, so this one's may not be real."]}, "run_times": {"this_property": ["Our DFT code, r²SCAN single point with density of states, 3 runs (16 atoms, 1,445-point k-mesh for the density of states, spin-polarised): from 58 s (243 k-points) to 2.5 min (784 k-points) on 16 vCPUs (AMD EPYC), summing to 4.4 min."]}}